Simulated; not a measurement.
{"material": "amorphous SiO₂/largely crystalline HfO₂ with an oxide layer of Ho, at 3.6×10¹⁴ cations/cm²", "family": "thinner and thicker dipole layers between amorphous silica and largely crystalline hafnia", "design": {"dopant": "Ho", "codopant": null, "share": 50, "cations": 4}, "added_cations_1e14_per_cm2": {"Ho": 3.63}, "method": "Learned potentials made this structure. NEP89 quenched the two films, and PET-MAD relaxed them, and then, with every mass set to 25 u, melted the middle of the stack at 5000 K, held it at 3200 K for 4.5 ps, cooled it to 1400 K in 9 ps and then to 100 K, and relaxed it. r²SCAN in our DFT code at 500 eV (PAW, Γ point, dipole correction) then relaxed it for up to 12 steps, towards 0.12 eV/Å. Atoms tagged 0 stayed where the potentials put them, and those tagged 2 moved as one body. The undoped stacks' and crystalline oxides' values were calculated beforehand in our DFT code, with the same PAW files. A threshold shift is the vacuum step of a blank, which is the same stack with a layer of HfO₂, less this stack's. The learned potential is poor for open 4f shells, so it melted Y in place of Ho, and only the DFT relaxation tells the two apart. There Ho is trivalent, with its 4f electrons held in the core, so their levels are left out of the gap. The blank's layer has as many cations as this one. What HSE06 adds to the blank is taken from a blank with eight. No cell was tested for whether bonds still join the silica to the hafnia.", "check_against_measurements": "At this dose the method failed its check. With La, Al and Y, mean shifts from the blank were 0.165 V off, where predicting no shift gives 0.166, though the three came out in the measured order. From the stack with no layer, which wasn't the check's zero, they were 0.05 V off. The measured values were interpolated or scaled from other doses, and the other elements and quantities are unchecked at this one. No measured shift was compared for Ho.", "limits": "There is no silicon channel, gate metal or fixed charge, and the layer was put at the interface by hand. The potentials have no explicit long-range electrostatics. PET-MAD's energies favour large dipoles more than r²SCAN's do, so it probably exaggerates differences between layers. The slab's free faces can set its gap. The melt's height is fixed by an assumed volume for each oxide, which the added thickness mostly repeats.", "note": "This is one small glass. Its step scatters from glass to glass by 0.6 to 1.2 V, depending on the layer, so only the mean of many is a prediction. A state's shares are as our DFT code divides it among the atoms, and another division would give other shares.", "caution": "Some of these results are doubtful; see the notes after them.", "zero_of_the_shifts": "The blank only adds HfO₂ to HfO₂, which should shift nothing, yet its vacuum step lies 0.21 ± 0.05 V from that of the stack with no layer, for an unknown cause. So the zero of these shifts is unsure by about that much, and those from the blank were mostly more negative than the measured ones. This layer's mean shift is negative from the blank and positive from the stack with no layer, so the calculation doesn't show which way it moves a threshold.", "threshold_shift_of_all_cells_V": {"mean": -0.063, "standard_error": 0.062, "cells": 128, "mean_from_the_stack_with_no_layer": 0.15}, "r2SCAN": {"vacuum_step_hafnia_less_silica_eV": -2.687, "slab_gap_eV": 3.374, "highest_filled_state_shares": {"O": 0.95, "Si": 0.04, "Hf": 0.0, "Ho": 0.01}, "lowest_empty_state_shares": {"O": 0.4, "Si": 0.0, "Hf": 0.6, "Ho": 0.0}, "threshold_shift_V": 0.954, "largest_force_left_eV_per_angstrom": 0.078, "dopants": {"Ho": {"effective_coordination_number": 4.45, "oxygen_bond_angstrom": 2.19, "share_of_its_oxygens_on_Si": 0.82, "share_of_its_oxygens_on_Hf": 0.35}}, "Si_O_Si_bridges": 40, "oxygens_on_one_Si": 16, "O_O_bonds": 0}, "structure_from_the_learned_potentials": {"cell_angstrom": [10.5, 10.5, 28.0], "elements": "O O O O Si O O Si Si Si O O Si O O O O Si Si O O O O O Si Si O Si O O O O O Si Si Si O Si Si Si Si O O O O O O Si O O O O O O O O O O Si Si Si O O Si O O Si O O O Si O O O O O Hf O O Hf O O O O Hf O O O O O O O Hf O Hf O Hf O O Hf O O Hf Hf Hf Hf O Hf Hf O O Hf O O Hf O O O O O O Hf Hf O Hf O O O O O Hf Hf Hf O O Hf O Hf O O Hf O O O O Ho O O Ho O O Ho O Ho", "tags": "1011010000011000100100010110010101111111100011011001010111101110100100012111122221221221111122111222111211122112121221212111211212122222122112221111111111", "positions_angstrom": [[2.566, 6.639, 10.316], [8.428, 9.501, 7.458], [1.448, 2.535, 9.448], [0.326, 6.868, 12.815], [6.46, 1.243, 5.982], [0.225, 5.503, 10.601], [7.334, 5.438, 5.699], [0.918, 10.482, 6.496], [5.293, 10.36, 8.227], [8.407, 6.592, 6.157], [3.147, 2.494, 6.065], [6.337, 9.5, 12.264], [6.367, 8.382, 11.069], [2.041, 4.934, 6.035], [6.105, 4.55, 7.949], [6.341, 0.931, 7.574], [5.26, 10.445, 9.812], [0.314, 2.493, 8.309], [7.405, 8.448, 8.154], [1.722, 10.424, 10.063], [0.814, 1.424, 7.218], [8.409, 8.034, 5.327], [5.873, 8.886, 7.765], [4.74, 5.297, 10.144], [0.693, 5.272, 6.903], [1.578, 1.443, 10.644], [4.924, 2.957, 12.933], [3.574, 0.929, 6.11], [9.287, 2.164, 8.702], [5.223, 2.815, 9.812], [3.861, 0.274, 7.586], [4.837, 7.92, 10.679], [2.281, 0.068, 5.598], [0.61, 9.509, 9.282], [3.749, 6.574, 14.136], [10.315, 5.493, 12.181], [6.384, 5.175, 13.475], [1.092, 6.562, 9.701], [9.19, 1.199, 10.045], [6.044, 3.661, 13.857], [0.834, 7.887, 13.979], [7.872, 6.982, 7.649], [10.147, 10.115, 5.548], [5.003, 0.852, 5.312], [7.818, 7.293, 14.151], [0.452, 8.031, 9.872], [0.218, 3.897, 7.568], [7.519, 6.231, 12.994], [2.615, 1.876, 11.742], [9.927, 5.966, 6.132], [1.153, 6.205, 8.13], [3.855, 6.21, 12.514], [7.592, 0.254, 5.322], [2.324, 7.316, 14.354], [3.555, 4.084, 8.076], [6.939, 6.99, 11.709], [3.886, 5.062, 14.748], [1.84, 2.875, 14.603], [0.336, 3.343, 14.352], [6.264, 4.364, 6.317], [4.06, 6.543, 10.885], [9.691, 10.222, 9.607], [8.759, 5.304, 12.478], [4.898, 4.13, 8.989], [7.946, 1.206, 11.001], [6.743, 2.852, 5.867], [3.355, 4.049, 6.45], [0.57, 4.189, 12.869], [0.94, 9.397, 7.7], [4.732, 4.597, 5.762], [8.635, 9.6, 5.849], [7.372, 8.557, 9.782], [4.534, 9.502, 20.873], [5.884, 3.503, 15.493], [0.754, 9.378, 13.401], [5.425, 6.322, 17.486], [9.668, 4.44, 17.218], [7.303, 0.755, 22.632], [2.005, 9.5, 20.667], [0.763, 2.502, 22.255], [7.303, 7.758, 22.644], [9.802, 2.093, 14.313], [7.303, 4.251, 22.639], [4.86, 4.256, 22.681], [4.532, 0.56, 17.094], [4.86, 7.75, 22.684], [4.539, 2.504, 20.868], [8.025, 7.726, 18.961], [8.434, 0.723, 19.067], [8.473, 4.274, 19.043], [3.276, 4.306, 19.011], [3.013, 9.618, 16.854], [6.008, 2.502, 22.261], [9.782, 9.501, 20.876], [4.521, 4.404, 16.779], [2.993, 5.944, 16.929], [7.365, 2.471, 18.597], [4.861, 0.754, 22.684], [7.254, 6.011, 20.683], [6.007, 9.502, 22.265], [10.261, 4.444, 15.369], [2.927, 7.727, 18.868], [7.66, 1.692, 15.192], [0.758, 6.002, 22.257], [2.221, 2.448, 18.533], [1.734, 9.754, 18.505], [0.115, 8.82, 18.1], [3.42, 7.752, 21.152], [6.003, 6.003, 22.265], [0.961, 1.02, 18.121], [7.962, 9.158, 16.708], [8.667, 7.754, 21.166], [0.867, 3.904, 18.178], [7.253, 9.504, 20.68], [7.054, 5.848, 18.539], [4.537, 6.004, 20.865], [10.115, 4.256, 22.686], [8.42, 2.676, 16.865], [2.056, 7.755, 22.631], [6.056, 0.994, 18.296], [9.783, 6.006, 20.872], [1.884, 5.812, 18.56], [7.239, 9.636, 18.491], [3.372, 0.708, 19.026], [3.423, 4.253, 21.149], [5.877, 0.598, 15.57], [6.022, 3.986, 18.196], [2.01, 2.505, 20.667], [4.723, 7.623, 14.976], [2.056, 4.249, 22.624], [4.032, 7.769, 17.039], [3.425, 0.752, 21.15], [8.671, 4.254, 21.164], [10.116, 0.754, 22.684], [9.786, 2.506, 20.872], [0.762, 9.5, 22.256], [0.082, 6.214, 17.838], [8.673, 0.754, 21.161], [2.056, 0.75, 22.62], [5.392, 9.116, 17.712], [9.428, 7.75, 16.955], [2.007, 6.009, 20.671], [10.114, 7.75, 22.688], [7.258, 2.508, 20.678], [3.676, 2.493, 17.034], [5.762, 1.382, 11.26], [10.464, 1.531, 11.164], [10.458, 7.786, 15.326], [9.821, 0.35, 13.001], [8.242, 5.926, 16.956], [8.204, 0.018, 14.322], [2.923, 3.672, 12.972], [7.3, 2.661, 13.558], [6.646, 9.017, 14.506]]}, "structure_after_r2SCAN": {"cell_angstrom": [10.5, 10.5, 28.0], "elements": "O O O O Si O O Si Si Si O O Si O O O O Si Si O O O O O Si Si O Si O O O O O Si Si Si O Si Si Si Si O O O O O O Si O O O O O O O O O O Si Si Si O O Si O O Si O O O Si O O O O O Hf O O Hf O O O O Hf O O O O O O O Hf O Hf O Hf O O Hf O O Hf Hf Hf Hf O Hf Hf O O Hf O O Hf O O O O O O Hf Hf O Hf O O O O O Hf Hf Hf O O Hf O Hf O O Hf O O O O Ho O O Ho O O Ho O Ho", "tags": "1011010000011000100100010110010101111111100011011001010111101110100100012111122221221221111122111222111211122112121221212111211212122222122112221111111111", "positions_angstrom": [[2.526, 6.587, 10.324], [8.428, 9.501, 7.458], [1.451, 2.53, 9.444], [0.532, 6.573, 12.77], [6.46, 1.243, 5.982], [0.166, 5.439, 10.483], [7.334, 5.438, 5.699], [0.918, 10.482, 6.496], [5.293, 10.36, 8.227], [8.407, 6.592, 6.157], [3.147, 2.494, 6.065], [6.284, 9.517, 12.226], [6.308, 8.396, 11.041], [2.041, 4.934, 6.035], [6.105, 4.55, 7.949], [6.341, 0.931, 7.574], [5.286, 10.432, 9.814], [0.314, 2.493, 8.309], [7.405, 8.448, 8.154], [1.721, 10.394, 10.047], [0.814, 1.424, 7.218], [8.409, 8.034, 5.327], [5.873, 8.886, 7.765], [4.767, 5.328, 10.088], [0.693, 5.272, 6.903], [1.585, 1.415, 10.613], [4.89, 2.922, 12.844], [3.574, 0.929, 6.11], [9.287, 2.164, 8.702], [5.218, 2.82, 9.824], [3.861, 0.274, 7.586], [4.786, 7.93, 10.642], [2.281, 0.068, 5.598], [0.608, 9.484, 9.276], [3.797, 6.453, 14.02], [10.306, 5.339, 12.059], [6.421, 5.101, 13.46], [1.064, 6.54, 9.684], [9.194, 1.187, 10.02], [6.025, 3.583, 13.776], [0.923, 7.737, 13.831], [7.872, 6.982, 7.649], [10.147, 10.115, 5.548], [5.003, 0.852, 5.312], [7.897, 7.2, 14.171], [0.438, 8.012, 9.886], [0.218, 3.897, 7.568], [7.525, 6.189, 12.982], [2.635, 1.828, 11.701], [9.927, 5.966, 6.132], [1.153, 6.205, 8.13], [3.876, 6.113, 12.423], [7.592, 0.254, 5.322], [2.437, 7.302, 14.3], [3.555, 4.084, 8.076], [6.844, 7.034, 11.796], [3.871, 4.931, 14.61], [1.796, 2.782, 14.445], [0.276, 3.122, 14.108], [6.264, 4.364, 6.317], [4.039, 6.532, 10.822], [9.682, 10.184, 9.636], [8.743, 5.312, 12.359], [4.898, 4.13, 8.989], [7.956, 1.146, 10.983], [6.743, 2.852, 5.867], [3.355, 4.049, 6.45], [0.475, 3.945, 12.635], [0.94, 9.397, 7.7], [4.732, 4.597, 5.762], [8.635, 9.6, 5.849], [7.368, 8.516, 9.792], [4.455, 9.298, 20.621], [5.84, 3.374, 15.391], [0.754, 9.176, 13.16], [5.333, 6.137, 17.338], [9.593, 4.236, 16.971], [7.224, 0.552, 22.381], [1.926, 9.296, 20.415], [0.684, 2.298, 22.003], [7.224, 7.554, 22.393], [9.797, 1.824, 14.061], [7.224, 4.047, 22.387], [4.781, 4.052, 22.43], [4.488, 0.375, 16.855], [4.78, 7.546, 22.432], [4.459, 2.3, 20.616], [7.964, 7.529, 18.72], [8.365, 0.528, 18.827], [8.422, 4.067, 18.803], [3.204, 4.108, 18.756], [2.957, 9.433, 16.622], [5.929, 2.299, 22.01], [9.702, 9.298, 20.624], [4.446, 4.225, 16.647], [2.912, 5.774, 16.716], [7.294, 2.27, 18.354], [4.782, 0.551, 22.432], [7.175, 5.807, 20.432], [5.928, 9.298, 22.013], [10.101, 4.193, 15.103], [2.851, 7.538, 18.647], [7.719, 1.502, 14.948], [0.679, 5.799, 22.006], [2.137, 2.234, 18.271], [1.648, 9.541, 18.245], [0.037, 8.591, 17.856], [3.341, 7.548, 20.901], [5.923, 5.799, 22.013], [0.874, 0.809, 17.888], [7.918, 9.004, 16.484], [8.588, 7.55, 20.914], [0.799, 3.709, 17.927], [7.174, 9.3, 20.428], [6.998, 5.653, 18.3], [4.458, 5.801, 20.613], [10.036, 4.052, 22.434], [8.382, 2.454, 16.652], [1.977, 7.552, 22.379], [5.973, 0.802, 18.103], [9.704, 5.802, 20.62], [1.79, 5.619, 18.311], [7.177, 9.445, 18.251], [3.291, 0.508, 18.789], [3.344, 4.05, 20.898], [5.888, 0.435, 15.376], [5.958, 3.8, 18.036], [1.931, 2.301, 20.415], [4.816, 7.452, 14.843], [1.977, 4.046, 22.372], [3.966, 7.595, 16.828], [3.346, 0.549, 20.898], [8.592, 4.051, 20.913], [10.037, 0.55, 22.432], [9.706, 2.302, 20.62], [0.682, 9.296, 22.005], [0.002, 6.008, 17.561], [8.594, 0.55, 20.91], [1.977, 0.547, 22.369], [5.337, 8.937, 17.472], [9.348, 7.544, 16.664], [1.928, 5.805, 20.419], [10.035, 7.547, 22.437], [7.179, 2.304, 20.426], [3.618, 2.283, 16.815], [5.787, 1.386, 11.237], [10.472, 1.499, 11.133], [10.533, 7.644, 15.161], [9.767, 0.071, 12.734], [8.159, 5.715, 16.709], [8.214, -0.183, 14.116], [2.9, 3.621, 12.858], [7.257, 2.563, 13.407], [6.609, 8.9, 14.365]]}, "notes_on_the_results": {"known_limit": "Where our DFT code holds a lanthanide's 4f shell in the core, it uses pslibrary's PAW files with an added f projector. That projector was set by agreement with VASP, so a repeat in VASP isn't wholly independent. "}, "run_times": ["melt and quench of 2 cells with the learned potential PET-MAD, 64 runs (154 atoms): 1,901 to 5,498 s each on 4 vCPUs (AMD EPYC, Intel Xeon).", "r²SCAN relaxation in our DFT code, 128 runs (154 atoms): 103 to 530 s each on 16 vCPUs (AMD EPYC, Intel Xeon).", "HSE06 single point in our DFT code, 4 runs (154 atoms): 610 to 1,066 s each on 16 vCPUs (AMD EPYC, Intel Xeon)."]}